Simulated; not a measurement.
{"formula": "In3V2F9", "space_group": "R-3c", "property": "Bader charges", "method": {"name": "r²SCAN+U (U = 1 eV on V), with Bader's analysis of the density", "program": "our DFT code", "known_error": "In our tests on over 100 crystals, our DFT code's and VASP's mean charges of an element differed by 0.01 e in the median, and by about 0.3 e at most, in perchlorates, where our DFT code's match a calculation with all the electrons."}, "notes": ["A Bader charge is not an oxidation state: in a salt it's usually smaller, and in an alloy it also counts how the atoms share the space.", "Our own script averages the atoms' charges, and gives any maximum of the density on a bond between two like atoms of a non-metal or metalloid to those atoms.", "The remaining notes are on the crystal's structure and ground state.", "In our tests on five chlorides and bromides, the gap in r²SCAN with a U was up to 1.5 eV too narrow. We have tested no fluoride, whose gap may be several eV too narrow.", "r²SCAN+U can choose the wrong magnetic order, or give one to a crystal that really has none."], "structure": {"cell": {"a": 10.607, "c": 14.456}, "sites": [["In", "18e", 0.3792, 0, 0.25], ["V", "12c", 0, 0, 0.1514], ["F", "18e", 0.864, 0, 0.25], ["F", "36f", 0.0137, 0.1623, 0.0876]], "relaxed_in": "r²SCAN+U (U = 1 eV on V)", "starting_structure": "a calculated one from the Alexandria database"}, "values": {"mean_charges_e": {"In": 0.95, "V": 2.08, "F": -0.78}, "mean_basin_volumes_Å3": {"In": 28.3, "V": 7.9, "F": 14.9}}, "ground_state": {"method": "r²SCAN+U", "program": "our DFT code", "energy_above_hull_meV_per_atom": 103, "magnetic_order": "antiferromagnetic"}, "run_times": {"this_property": ["Our DFT code, r²SCAN+U single point with Bader charges (28 atoms, 108 k-points, spin-polarised): 37 s on 16 vCPUs (AMD EPYC)."]}}